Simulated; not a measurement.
{"formula": "FePdSe4", "space_group": "C2/m", "property": "one free layer's structure and bands, and the energy to peel it off the crystal", "method": {"name": "r²SCAN+rVV10", "program": "dft", "known_error": "Layers with moments or a Hubbard U are all but untested against measurement, and in our tests of r²SCAN+rVV10 on others its exfoliation energies lay within the wide scatter of measurements for three crystals and 35% under the one measurement for a fourth, and of gapless layers only graphene has been compared, whose work function it put 0.3 eV too low."}, "notes": ["Energies are for each Å² that the layer has in the crystal.", "The layer's values leave out spin–orbit coupling.", "The free layer keeps the order of spins that it has within the crystal, and no other was tried.", "r²SCAN can give a metal moments that the real one lacks, so the layer's may be false, and so may the bands that it has with them.", "The shortest contact between the crystal's layers is Se–Se.", "The layer was relaxed with about 14 Å of vacuum between its images, keeping its symmetry, and wasn't tested for distortions or unstable vibrations. Its cell is converged to about 0.3% by its stress, with any steps made between relaxations in fixed cells.", "The space group and the ground state are the bulk crystal's, as are the sizes of the errors in the later notes, though their warnings about the method hold for the layer too.", "The remaining notes are on the crystal's structure and ground state.", "Without a U, r²SCAN+rVV10 can turn an insulating sulfide or selenide with moments into a metal, as r²SCAN did GaV₄S₈ in our tests, though most such metals had no gap in HSE06 either.", "r²SCAN+rVV10 can give a metal moments that are too large, or that the real one lacks, and can choose the wrong order."], "structure": {"free_layer": {"layer_group_in_its_standard_setting": "p2/m11", "cell": {"a": 3.547, "b": 6.229, "gamma": 90.0}, "columns": ["element", "x", "y", "height_Å", "moment_within_its_sphere_μB"], "atoms": [["Fe", 0.0, 0.0, 0.0, 2.15], ["Pd", 0.5, 0.5, 0.0, -0.03], ["Se", 0.0, 0.3203, -1.359, -0.02], ["Se", 0.5, 0.8393, -1.334, -0.04], ["Se", 0.5, 0.1607, 1.334, -0.04], ["Se", 0.0, 0.6797, 1.359, -0.02]], "relaxed_in": "r²SCAN+rVV10"}, "bulk_crystal": {"cell": {"a": 12.047, "b": 3.629, "c": 6.354, "beta": 121.72}, "sites": [["Fe", "2a", 0, 0, 0], ["Pd", "2d", 0, 0.5, 0.5], ["Se", "4i", 0.1289, 0, 0.8074], ["Se", "4i", 0.3719, 0, 0.7104]], "relaxed_in": "r²SCAN+rVV10", "starting_structure": "a calculated one from the Alexandria database"}}, "values": {"exfoliation_energy_meV_per_Å2": 28.2, "exfoliation_energy_meV_per_atom": 109, "layer_band_gap_eV": 0.0, "layer_work_function_eV": 5.31, "layer_magnetic_order": "ferromagnetic", "layer_net_moment_μB_per_formula_unit": 1.99, "layer_thickness_between_outermost_nuclei_Å": 2.72, "layer_strain_when_freed_percent": {"least": -2.3, "greatest": -2.0}, "layer_spacing_in_the_crystal_Å": 5.12, "shortest_contact_between_layers_Å": 3.21}, "ground_state": {"method": "r²SCAN+rVV10", "program": "dft", "energy_above_hull_meV_per_atom": 55, "magnetic_order": "ferromagnetic"}, "notes_on_the_results": {"notes": ["The layer's bands touch or nearly do, so in this method any gap is under 0.05 eV."]}, "run_times": {"this_property": ["r²SCAN+rVV10 single point, 13 runs (6 atoms, spin-polarised): from 20 s (135 k-points, cell with vacuum) to 1.8 min (1,755 k-points) on 16 vCPUs (AMD EPYC), summing to 16 min.", "r²SCAN+rVV10 relaxation in a fixed cell, 5 runs (6 atoms, 135 k-points, spin-polarised, cell with vacuum, 4 steps): 18 to 29 s each on 16 vCPUs (AMD EPYC), summing to 2.0 min.", "r²SCAN+rVV10 single point with band energies, 3 runs (6 atoms, 144 k-points, spin-polarised, cell with vacuum): from 33 s (bands at 22 k-points) to 47 s (bands at 187 k-points) on 16 vCPUs (AMD EPYC), summing to 2.0 min.", "Together these used 5.2 vCPU-hours."]}}